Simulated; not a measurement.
{"series": "Light atoms in amorphous Co₆₉W₁₄P₁₇", "what_changes": "the guest", "about": "These values are gathered from the members' own records, and the series may have further members that aren't given here. A pair of members is compared in the methods that have both. The methods disagree on it if two put it in opposite orders, each by more than any stated margin, and it's otherwise too close to tell if one is within that margin. Signs are counted likewise. A percentage is null where the mean size is within the margin. Agreement between methods doesn't show that they're right.", "quantities": [{"quantity": "the solution energy at a cell's lowest site, from the element's gas (or diamond, or α-boron), in eV", "methods_and_checks": [{"for": ["H"], "about": "Plane-wave PAW DFT in VASP 6.6.1, as means over periodic cells of 100 to 120 atoms that learned potentials quenched. The learned potential PET-OMat-S 1.0 mapped the guest's sites and hops. PBEsol chose among them, and relaxed the lowest site and the highest saddle. r²SCAN and RPBE are single points on those structures, scaled to their own volumes of the host, and may themselves prefer others. r²SCAN overstates this host's moments. No value includes vibrations, and the search can miss a lower site or chain. Between the cells of one glass, the activation energy of diffusion has a standard deviation of about 15%. The solution energy's is 0.06 eV for H in alloys and 0.2 eV in nitrides and carbides (of a typical 0.4 eV), 0.2 to 0.3 eV for N, O and F (about 10%), 0.3 to 0.4 eV for B, C and Cl (35 to 50%), and 0.2, 0.45 and 0.7 eV for He, S and Ar (about 20%). Br's is 0.7 eV, as large as its typical value. A smaller difference between two hosts may be chance. Its check against measurements missed. With zero-point terms, the main method's activation energies for H's hops in Pd–Si, Pd–Cu–Si and Fe–Ni–B were off by +32, +43 and −3%, or 26% on average, for a mark of 25% that was set beforehand. Four of those six measurements are of local hops, and against the two of long-range diffusion ours are about 50 and 80% too high. Near room temperature D was too low in all four glasses, by about 4 times (Fe–Ni–B), 30 (Pd–Si), several hundred or more (Ni–P) and 10⁵ (Ni–Zr, whose samples had less Zr and a few per cent of H). As effective barriers those are 34% too high on average, for the same mark, and their differences between the glasses were worse than a guess of none. In Pd–Si, r²SCAN's solution energy matched one that we derived from an isotherm, which is unsure by about 30%, while PBEsol's was 140% deeper and RPBE's about zero. The measured Fe–Ni glasses mostly had P or Mo too. A sample's H may fill its deepest sites, and against heavily loaded Ni–Zr and Ti–Ni our activation energies are about 70% higher."}, {"for": ["B"], "about": "Plane-wave PAW DFT in VASP 6.6.1, as means over periodic cells of 100 to 120 atoms that learned potentials quenched. The learned potential PET-OMat-S 1.0 mapped the guest's sites and hops. PBEsol chose among them, and relaxed the lowest site and the highest saddle. r²SCAN and RPBE are single points on those structures, scaled to their own volumes of the host, and may themselves prefer others. r²SCAN overstates this host's moments. No value includes vibrations, and the search can miss a lower site or chain. Between the cells of one glass, the activation energy of diffusion has a standard deviation of about 15%. The solution energy's is 0.06 eV for H in alloys and 0.2 eV in nitrides and carbides (of a typical 0.4 eV), 0.2 to 0.3 eV for N, O and F (about 10%), 0.3 to 0.4 eV for B, C and Cl (35 to 50%), and 0.2, 0.45 and 0.7 eV for He, S and Ar (about 20%). Br's is 0.7 eV, as large as its typical value. A smaller difference between two hosts may be chance. Its check against one experiment passed, which shows little. For B in a Ti–Ni glass, r²SCAN's activation energy of diffusion was 19% too low, and the effective barrier from D at 644 K was 3% too high, for marks of 25% that were set beforehand. That measurement was known to us, and the glass's own atoms probably move with the B. No other host or quantity was checked."}, {"for": ["C", "N", "Cl"], "about": "Plane-wave PAW DFT in VASP 6.6.1, as means over periodic cells of 100 to 120 atoms that learned potentials quenched. The learned potential PET-OMat-S 1.0 mapped the guest's sites and hops. PBEsol chose among them, and relaxed the lowest site and the highest saddle. r²SCAN and RPBE are single points on those structures, scaled to their own volumes of the host, and may themselves prefer others. r²SCAN overstates this host's moments. No value includes vibrations, and the search can miss a lower site or chain. Between the cells of one glass, the activation energy of diffusion has a standard deviation of about 15%. The solution energy's is 0.06 eV for H in alloys and 0.2 eV in nitrides and carbides (of a typical 0.4 eV), 0.2 to 0.3 eV for N, O and F (about 10%), 0.3 to 0.4 eV for B, C and Cl (35 to 50%), and 0.2, 0.45 and 0.7 eV for He, S and Ar (about 20%). Br's is 0.7 eV, as large as its typical value. A smaller difference between two hosts may be chance. This sort of case hasn't been checked against measurements. For H in metallic glasses, the same calculation mostly gave barriers that were too high, by 30 to 80%, and too low a D."}, {"for": ["O", "F"], "about": "Plane-wave PAW DFT in VASP 6.6.1, as means over periodic cells of 100 to 120 atoms that learned potentials quenched. The learned potential PET-MAD-S 1.6 mapped the guest's sites and hops. PBEsol chose among them, and relaxed the lowest site and the highest saddle. r²SCAN and RPBE are single points on those structures, scaled to their own volumes of the host, and may themselves prefer others. r²SCAN overstates this host's moments. No value includes vibrations, and the search can miss a lower site or chain. Between the cells of one glass, the activation energy of diffusion has a standard deviation of about 15%. The solution energy's is 0.06 eV for H in alloys and 0.2 eV in nitrides and carbides (of a typical 0.4 eV), 0.2 to 0.3 eV for N, O and F (about 10%), 0.3 to 0.4 eV for B, C and Cl (35 to 50%), and 0.2, 0.45 and 0.7 eV for He, S and Ar (about 20%). Br's is 0.7 eV, as large as its typical value. A smaller difference between two hosts may be chance. This sort of case hasn't been checked against measurements. For H in metallic glasses, the same calculation mostly gave barriers that were too high, by 30 to 80%, and too low a D."}], "members": [{"member": "H"}, {"member": "B"}, {"member": "C"}, {"member": "N"}, {"member": "O"}, {"member": "F"}, {"member": "Cl"}]}, {"quantity": "the activation energy of permeation: the highest saddle on the lowest endless chain, from the element's gas (or diamond, or α-boron), in eV", "methods_and_checks": [{"for": ["H"], "about": "Plane-wave PAW DFT in VASP 6.6.1, as means over periodic cells of 100 to 120 atoms that learned potentials quenched. The learned potential PET-OMat-S 1.0 mapped the guest's sites and hops. PBEsol chose among them, and relaxed the lowest site and the highest saddle. r²SCAN and RPBE are single points on those structures, scaled to their own volumes of the host, and may themselves prefer others. r²SCAN overstates this host's moments. No value includes vibrations, and the search can miss a lower site or chain. Between the cells of one glass, the activation energy of diffusion has a standard deviation of about 15%. The solution energy's is 0.06 eV for H in alloys and 0.2 eV in nitrides and carbides (of a typical 0.4 eV), 0.2 to 0.3 eV for N, O and F (about 10%), 0.3 to 0.4 eV for B, C and Cl (35 to 50%), and 0.2, 0.45 and 0.7 eV for He, S and Ar (about 20%). Br's is 0.7 eV, as large as its typical value. A smaller difference between two hosts may be chance. Its check against measurements missed. With zero-point terms, the main method's activation energies for H's hops in Pd–Si, Pd–Cu–Si and Fe–Ni–B were off by +32, +43 and −3%, or 26% on average, for a mark of 25% that was set beforehand. Four of those six measurements are of local hops, and against the two of long-range diffusion ours are about 50 and 80% too high. Near room temperature D was too low in all four glasses, by about 4 times (Fe–Ni–B), 30 (Pd–Si), several hundred or more (Ni–P) and 10⁵ (Ni–Zr, whose samples had less Zr and a few per cent of H). As effective barriers those are 34% too high on average, for the same mark, and their differences between the glasses were worse than a guess of none. In Pd–Si, r²SCAN's solution energy matched one that we derived from an isotherm, which is unsure by about 30%, while PBEsol's was 140% deeper and RPBE's about zero. The measured Fe–Ni glasses mostly had P or Mo too. A sample's H may fill its deepest sites, and against heavily loaded Ni–Zr and Ti–Ni our activation energies are about 70% higher."}, {"for": ["B"], "about": "Plane-wave PAW DFT in VASP 6.6.1, as means over periodic cells of 100 to 120 atoms that learned potentials quenched. The learned potential PET-OMat-S 1.0 mapped the guest's sites and hops. PBEsol chose among them, and relaxed the lowest site and the highest saddle. r²SCAN and RPBE are single points on those structures, scaled to their own volumes of the host, and may themselves prefer others. r²SCAN overstates this host's moments. No value includes vibrations, and the search can miss a lower site or chain. Between the cells of one glass, the activation energy of diffusion has a standard deviation of about 15%. The solution energy's is 0.06 eV for H in alloys and 0.2 eV in nitrides and carbides (of a typical 0.4 eV), 0.2 to 0.3 eV for N, O and F (about 10%), 0.3 to 0.4 eV for B, C and Cl (35 to 50%), and 0.2, 0.45 and 0.7 eV for He, S and Ar (about 20%). Br's is 0.7 eV, as large as its typical value. A smaller difference between two hosts may be chance. Its check against one experiment passed, which shows little. For B in a Ti–Ni glass, r²SCAN's activation energy of diffusion was 19% too low, and the effective barrier from D at 644 K was 3% too high, for marks of 25% that were set beforehand. That measurement was known to us, and the glass's own atoms probably move with the B. No other host or quantity was checked."}, {"for": ["C", "N", "Cl"], "about": "Plane-wave PAW DFT in VASP 6.6.1, as means over periodic cells of 100 to 120 atoms that learned potentials quenched. The learned potential PET-OMat-S 1.0 mapped the guest's sites and hops. PBEsol chose among them, and relaxed the lowest site and the highest saddle. r²SCAN and RPBE are single points on those structures, scaled to their own volumes of the host, and may themselves prefer others. r²SCAN overstates this host's moments. No value includes vibrations, and the search can miss a lower site or chain. Between the cells of one glass, the activation energy of diffusion has a standard deviation of about 15%. The solution energy's is 0.06 eV for H in alloys and 0.2 eV in nitrides and carbides (of a typical 0.4 eV), 0.2 to 0.3 eV for N, O and F (about 10%), 0.3 to 0.4 eV for B, C and Cl (35 to 50%), and 0.2, 0.45 and 0.7 eV for He, S and Ar (about 20%). Br's is 0.7 eV, as large as its typical value. A smaller difference between two hosts may be chance. This sort of case hasn't been checked against measurements. For H in metallic glasses, the same calculation mostly gave barriers that were too high, by 30 to 80%, and too low a D."}, {"for": ["O", "F"], "about": "Plane-wave PAW DFT in VASP 6.6.1, as means over periodic cells of 100 to 120 atoms that learned potentials quenched. The learned potential PET-MAD-S 1.6 mapped the guest's sites and hops. PBEsol chose among them, and relaxed the lowest site and the highest saddle. r²SCAN and RPBE are single points on those structures, scaled to their own volumes of the host, and may themselves prefer others. r²SCAN overstates this host's moments. No value includes vibrations, and the search can miss a lower site or chain. Between the cells of one glass, the activation energy of diffusion has a standard deviation of about 15%. The solution energy's is 0.06 eV for H in alloys and 0.2 eV in nitrides and carbides (of a typical 0.4 eV), 0.2 to 0.3 eV for N, O and F (about 10%), 0.3 to 0.4 eV for B, C and Cl (35 to 50%), and 0.2, 0.45 and 0.7 eV for He, S and Ar (about 20%). Br's is 0.7 eV, as large as its typical value. A smaller difference between two hosts may be chance. This sort of case hasn't been checked against measurements. For H in metallic glasses, the same calculation mostly gave barriers that were too high, by 30 to 80%, and too low a D."}], "members": [{"member": "H"}, {"member": "B"}, {"member": "C"}, {"member": "N"}, {"member": "O"}, {"member": "F"}, {"member": "Cl"}]}, {"quantity": "the activation energy of diffusion: the highest saddle on the lowest endless chain, over the lowest site, in eV", "methods_and_checks": [{"for": ["H"], "about": "Plane-wave PAW DFT in VASP 6.6.1, as means over periodic cells of 100 to 120 atoms that learned potentials quenched. The learned potential PET-OMat-S 1.0 mapped the guest's sites and hops. PBEsol chose among them, and relaxed the lowest site and the highest saddle. r²SCAN and RPBE are single points on those structures, scaled to their own volumes of the host, and may themselves prefer others. r²SCAN overstates this host's moments. No value includes vibrations, and the search can miss a lower site or chain. Between the cells of one glass, the activation energy of diffusion has a standard deviation of about 15%. The solution energy's is 0.06 eV for H in alloys and 0.2 eV in nitrides and carbides (of a typical 0.4 eV), 0.2 to 0.3 eV for N, O and F (about 10%), 0.3 to 0.4 eV for B, C and Cl (35 to 50%), and 0.2, 0.45 and 0.7 eV for He, S and Ar (about 20%). Br's is 0.7 eV, as large as its typical value. A smaller difference between two hosts may be chance. Its check against measurements missed. With zero-point terms, the main method's activation energies for H's hops in Pd–Si, Pd–Cu–Si and Fe–Ni–B were off by +32, +43 and −3%, or 26% on average, for a mark of 25% that was set beforehand. Four of those six measurements are of local hops, and against the two of long-range diffusion ours are about 50 and 80% too high. Near room temperature D was too low in all four glasses, by about 4 times (Fe–Ni–B), 30 (Pd–Si), several hundred or more (Ni–P) and 10⁵ (Ni–Zr, whose samples had less Zr and a few per cent of H). As effective barriers those are 34% too high on average, for the same mark, and their differences between the glasses were worse than a guess of none. In Pd–Si, r²SCAN's solution energy matched one that we derived from an isotherm, which is unsure by about 30%, while PBEsol's was 140% deeper and RPBE's about zero. The measured Fe–Ni glasses mostly had P or Mo too. A sample's H may fill its deepest sites, and against heavily loaded Ni–Zr and Ti–Ni our activation energies are about 70% higher."}, {"for": ["B"], "about": "Plane-wave PAW DFT in VASP 6.6.1, as means over periodic cells of 100 to 120 atoms that learned potentials quenched. The learned potential PET-OMat-S 1.0 mapped the guest's sites and hops. PBEsol chose among them, and relaxed the lowest site and the highest saddle. r²SCAN and RPBE are single points on those structures, scaled to their own volumes of the host, and may themselves prefer others. r²SCAN overstates this host's moments. No value includes vibrations, and the search can miss a lower site or chain. Between the cells of one glass, the activation energy of diffusion has a standard deviation of about 15%. The solution energy's is 0.06 eV for H in alloys and 0.2 eV in nitrides and carbides (of a typical 0.4 eV), 0.2 to 0.3 eV for N, O and F (about 10%), 0.3 to 0.4 eV for B, C and Cl (35 to 50%), and 0.2, 0.45 and 0.7 eV for He, S and Ar (about 20%). Br's is 0.7 eV, as large as its typical value. A smaller difference between two hosts may be chance. Its check against one experiment passed, which shows little. For B in a Ti–Ni glass, r²SCAN's activation energy of diffusion was 19% too low, and the effective barrier from D at 644 K was 3% too high, for marks of 25% that were set beforehand. That measurement was known to us, and the glass's own atoms probably move with the B. No other host or quantity was checked."}, {"for": ["C", "N", "Cl"], "about": "Plane-wave PAW DFT in VASP 6.6.1, as means over periodic cells of 100 to 120 atoms that learned potentials quenched. The learned potential PET-OMat-S 1.0 mapped the guest's sites and hops. PBEsol chose among them, and relaxed the lowest site and the highest saddle. r²SCAN and RPBE are single points on those structures, scaled to their own volumes of the host, and may themselves prefer others. r²SCAN overstates this host's moments. No value includes vibrations, and the search can miss a lower site or chain. Between the cells of one glass, the activation energy of diffusion has a standard deviation of about 15%. The solution energy's is 0.06 eV for H in alloys and 0.2 eV in nitrides and carbides (of a typical 0.4 eV), 0.2 to 0.3 eV for N, O and F (about 10%), 0.3 to 0.4 eV for B, C and Cl (35 to 50%), and 0.2, 0.45 and 0.7 eV for He, S and Ar (about 20%). Br's is 0.7 eV, as large as its typical value. A smaller difference between two hosts may be chance. This sort of case hasn't been checked against measurements. For H in metallic glasses, the same calculation mostly gave barriers that were too high, by 30 to 80%, and too low a D."}, {"for": ["O", "F"], "about": "Plane-wave PAW DFT in VASP 6.6.1, as means over periodic cells of 100 to 120 atoms that learned potentials quenched. The learned potential PET-MAD-S 1.6 mapped the guest's sites and hops. PBEsol chose among them, and relaxed the lowest site and the highest saddle. r²SCAN and RPBE are single points on those structures, scaled to their own volumes of the host, and may themselves prefer others. r²SCAN overstates this host's moments. No value includes vibrations, and the search can miss a lower site or chain. Between the cells of one glass, the activation energy of diffusion has a standard deviation of about 15%. The solution energy's is 0.06 eV for H in alloys and 0.2 eV in nitrides and carbides (of a typical 0.4 eV), 0.2 to 0.3 eV for N, O and F (about 10%), 0.3 to 0.4 eV for B, C and Cl (35 to 50%), and 0.2, 0.45 and 0.7 eV for He, S and Ar (about 20%). Br's is 0.7 eV, as large as its typical value. A smaller difference between two hosts may be chance. This sort of case hasn't been checked against measurements. For H in metallic glasses, the same calculation mostly gave barriers that were too high, by 30 to 80%, and too low a D."}], "members": [{"member": "H"}, {"member": "B"}, {"member": "C"}, {"member": "N"}, {"member": "O"}, {"member": "F"}, {"member": "Cl"}]}]}